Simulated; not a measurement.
{"formula": "Tl4NpSe4", "space_group": "C2/m", "property": "magnetic ground state among collinear orders", "method": {"name": "r²SCAN+rVV10", "program": "dft", "known_error": "On compounds of Ce, Yb and the actinides in our tests, it told rightly whether a magnet has a net moment or is an antiferromagnet in 29 of 41, and gave moments to 30 of 43 that have no magnetic order."}, "notes": ["The moments are spins alone, and a site's is that within a sphere whose radius is about 0.4 of its atom's shortest bond.", "A label such as Se1 counts that element's sites, in the structure's order.", "The values with spin–orbit coupling rest on a further run, with no atom moved and the spins started along c. All the others leave it out. A small change in an actinide's spin doesn't show that the coupling matters little.", "A partly filled 5f shell has several states in r²SCAN, and a calculation can end in one that is up to 0.1 eV per atom above the lowest, with another gap and another ranking of the magnetic orders.", "The moments on neptunium are the spins alone, without the orbital moment, which opposes the spin and is usually as large or larger. The real moments on neptunium, and their order, may be quite different, or they may vanish.", "r²SCAN puts the filled 5f levels of neptunium too high and the empty ones too low, so the real gap may be much wider than r²SCAN's."], "caution": "Some of these results are doubtful; see the notes after them.", "values": {"magnetic_order": "ferromagnetic", "kind_of_order_is_decided_in_this_method": false, "net_moment_μB_per_formula_unit": 3.0, "magnetisation_T": 0.13, "site_moments_μB": {"Np": 3.06, "Se1": -0.05, "Se2": -0.06}, "with_spin_orbit": {"sizes_of_spin_moments_μB": {"Np": 2.9}, "net_spin_moment_μB_per_formula_unit": 2.88}, "without_it_on_the_same_k_points": {"sizes_of_spin_moments_μB": {"Np": 3.06}, "net_spin_moment_μB_per_formula_unit": 3.0}, "list_of_orders": [{"order": "parallel spins", "energy_meV_per_magnetic_atom": 0}, {"order": "spins opposed in none of the Np–Np pairs at 4.24 Å, none at 7.37 Å and all at 9.45 Å", "energy_meV_per_magnetic_atom": 0.4}, {"order": "spins opposed in none of the Np–Np pairs at 4.24 Å, all at 7.37 Å and none at 9.45 Å", "energy_meV_per_magnetic_atom": 0.8}, {"order": "spins opposed in none of the Np–Np pairs at 4.24 Å, all at 7.37 Å and all at 9.45 Å", "energy_meV_per_magnetic_atom": 1.5}, {"order": "spins opposed in all of the Np–Np pairs at 4.24 Å, half at 7.37 Å and half at 9.45 Å", "energy_meV_per_magnetic_atom": 2.9}]}, "structure": {"cell": {"a": 14.126, "b": 4.237, "c": 10.598, "beta": 121.11}, "sites": [["Tl", "4i", 0.1875, 0, 0.7579], ["Tl", "4i", 0.4213, 0, 0.5999], ["Np", "2a", 0, 0, 0], ["Se", "4i", 0.1715, 0, 0.2947], ["Se", "4i", 0.3921, 0, 0.0591]], "relaxed_in": "r²SCAN+rVV10", "starting_structure": "a calculated one from the Alexandria database"}, "ground_state": {"method": "r²SCAN+rVV10", "program": "dft", "energy_above_hull_meV_per_atom": 0}, "notes_on_the_results": {"notes": ["By their coarse meshes of k-points, the list's energies can be several meV off.", "The magnetic order is undecided, since the lowest states are too close to rank with confidence. One of them has opposed spins and no net moment, and the values are for another.", "This is the lowest state found from five collinear starts. The list's distances and energies, per Np, are from rougher runs with fewer k-points, on the structure relaxed from parallel spins. With the full k-points, and relaxed only where that promised a gain, the best other state lies 0.4 meV per Np higher. The gap depends on the order: in r²SCAN+rVV10 and on the same k-points, another state, with opposed spins and no net moment, has a gap that is 0.08 eV wider. In the rougher runs, an opposed order at +2.9 meV per Np has a gap in r²SCAN+rVV10 that is 0.23 eV wider than parallel spins'."]}}